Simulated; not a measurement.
{"material": "amorphous SiO₂/largely crystalline HfO₂ with an oxide layer of 75% Sr and 25% In", "family": "dipole layers between amorphous silica and largely crystalline hafnia", "design": {"dopant": "Sr", "codopant": "In", "share": 25}, "added_cations_1e14_per_cm2": {"In": 1.81, "Sr": 5.44}, "method": "Learned potentials made this structure. NEP89 quenched the two films, and PET-MAD relaxed them, and then, with every mass set to 25 u, melted the middle of the stack at 5000 K, held it at 3200 K for 4.5 ps, cooled it to 1400 K in 9 ps and then to 100 K, and relaxed it. r²SCAN at 500 eV (PAW, Γ point, dipole correction) then relaxed it for up to 12 steps, towards 0.12 eV/Å. Atoms tagged 0 stayed where the potentials put them, and those tagged 2 moved as one body. The undoped stacks' and crystalline oxides' values were calculated beforehand in the DFT code, with the same PAW files. A threshold shift is the vacuum step of a blank, which is the same stack with a layer of HfO₂, less this stack's.", "check_against_measurements": "This method missed its check: for six elements, differences between mean shifts were 0.32 V off, where 0.25 was allowed and predicting no change gives 0.44. That supports a large change's direction, and not its size. The other quantities are unchecked. No measured shift was compared for In. Measured with Sr alone, in other stacks: the most negative of five caps of unknown dose (Kirsch et al., Applied Physics Letters, 2008), whose shifts were 0.25 to 0.6 V in size (Sivasubramani et al., VLSI Symposium 2007).", "limits": "There is no silicon channel, gate metal or fixed charge, and the layer was put at the interface by hand. The potentials have no explicit long-range electrostatics. PET-MAD's energies favour large dipoles more than r²SCAN's do, so it probably exaggerates differences between layers. The slab's free faces can set its gap. The melt's height is fixed by an assumed volume for each oxide, which the added thickness mostly repeats.", "note": "This is one small glass. Its step scatters from glass to glass by 0.6 to 1.2 V, depending on the layer, so only the mean of many is a prediction. A state's shares are as the DFT code divides it among the atoms, and another division would give other shares.", "zero_of_the_shifts": "The blank only adds HfO₂ to HfO₂, which should shift nothing, yet its vacuum step lies 0.26 ± 0.05 V from that of the stack with no layer, for an unknown cause. So the zero of these shifts is unsure by about that much, and those from the blank were mostly more negative than the measured ones.", "threshold_shift_of_all_cells_V": {"mean": -1.067, "standard_error": 0.08, "cells": 127, "mean_from_the_stack_with_no_layer": -0.805}, "r2SCAN": {"vacuum_step_hafnia_less_silica_eV": -1.009, "slab_gap_eV": 3.67, "highest_filled_state_shares": {"O": 0.94, "Si": 0.05, "Hf": 0.0, "In": 0.0, "Sr": 0.01}, "lowest_empty_state_shares": {"O": 0.55, "Si": 0.02, "Hf": 0.11, "In": 0.27, "Sr": 0.04}, "threshold_shift_V": -0.687, "largest_force_left_eV_per_angstrom": 0.113, "dopants": {"In": {"effective_coordination_number": 4.6, "oxygen_bond_angstrom": 2.148, "share_of_its_oxygens_on_Si": 0.1, "share_of_its_oxygens_on_Hf": 0.9}, "Sr": {"effective_coordination_number": 4.98, "oxygen_bond_angstrom": 2.513, "share_of_its_oxygens_on_Si": 0.57, "share_of_its_oxygens_on_Hf": 0.62}}, "Si_O_Si_bridges": 41, "oxygens_on_one_Si": 14, "O_O_bonds": 0}, "structure_from_the_learned_potentials": {"cell_angstrom": [10.5, 10.5, 29.0], "elements": "O O O O O Si Si O O O O O O O Si O O Si O O O Si Si Si Si O O Si O O O Si O Si O O O O O O O Si O O O Si O Si O O Si Si O O Si O Si O O Si Si O O O Si O Si O O Si O Si O O O O Hf Hf O Hf Hf O O O O O O O O Hf O O Hf Hf O Hf O Hf Hf O O O Hf O Hf Hf O Hf O Hf O O O O Hf O Hf Hf O Hf O Hf O Hf O O O O O O O O O O O O O O O Hf Hf Hf O O O O In Sr O Sr O O Sr O O O O In Sr Sr Sr", "tags": "00010000110000011110000101110100111110010010011010111110110100111001111021121221221111122221212221111121122211212212122211121112221211222121211211111111111111111", "positions_angstrom": [[8.595, 2.858, 5.144], [7.49, 2.323, 7.454], [4.572, 2.184, 7.738], [5.866, 7.485, 15.198], [8.938, 7.068, 8.395], [7.246, 3.088, 6.045], [4.482, 1.883, 6.149], [7.182, 4.684, 6.328], [6.735, 5.004, 13.781], [4.637, 0.03, 9.543], [0.291, 10.341, 7.808], [3.583, 8.041, 5.692], [9.866, 8.601, 6.102], [5.073, 6.066, 6.256], [10.054, 2.414, 5.746], [10.122, 4.595, 11.438], [1.92, 6.342, 11.696], [4.486, 1.694, 9.312], [3.2, 2.228, 10.054], [5.875, 2.416, 5.465], [7.478, 7.368, 6.294], [3.532, 6.531, 6.296], [8.811, 2.454, 8.376], [4.451, 7.966, 15.85], [6.568, 6.095, 6.831], [8.858, 3.753, 9.293], [2.288, 10.012, 10.513], [1.645, 1.456, 14.9], [2.935, 6.519, 7.817], [3.432, 5.267, 9.936], [10.207, 0.818, 5.408], [3.209, 9.513, 6.28], [4.432, 6.326, 12.246], [9.886, 8.723, 11.617], [9.312, 10.146, 14.64], [1.343, 10.27, 15.163], [9.138, 1.197, 9.317], [2.65, 5.409, 5.482], [6.499, 6.269, 8.452], [5.894, 2.285, 9.971], [4.184, 0.282, 5.904], [2.167, 3.931, 6.023], [0.9, 5.638, 9.418], [8.343, 9.506, 7.921], [10.048, 2.59, 7.356], [7.655, 6.79, 9.454], [5.879, 1.588, 12.594], [9.527, 10.202, 8.818], [7.846, 5.658, 10.617], [0.786, 3.398, 5.32], [3.432, 6.518, 11.003], [0.147, 9.303, 14.346], [9.971, 9.553, 10.223], [3.72, 7.932, 10.214], [0.526, 5.925, 10.972], [2.064, 4.099, 7.658], [3.387, 9.43, 9.51], [0.468, 9.265, 12.709], [1.741, 9.798, 5.684], [8.625, 4.251, 10.804], [8.673, 8.107, 7.126], [3.147, 9.31, 7.882], [10.058, 7.182, 11.207], [5.791, 9.141, 12.369], [7.024, 9.213, 11.384], [3.262, 2.797, 5.619], [2.335, 5.307, 8.728], [7.133, 8.159, 10.145], [7.314, 0.265, 10.91], [6.747, 1.754, 11.216], [8.4, 8.884, 12.262], [0.245, 10.005, 6.218], [3.934, 2.723, 23.789], [10.18, 2.769, 20.161], [5.042, 6.004, 20.138], [1.492, 2.722, 23.85], [3.419, 0.832, 19.725], [2.642, 4.471, 23.424], [9.142, 7.971, 21.835], [4.307, 3.045, 16.461], [0.053, 6.221, 22.325], [9.182, 9.726, 23.786], [0.103, 6.293, 20.272], [7.933, 9.784, 19.904], [4.511, 0.676, 17.997], [4.019, 9.392, 15.182], [3.52, 6.713, 15.409], [9.182, 2.726, 23.788], [6.74, 2.724, 23.843], [2.641, 0.971, 23.423], [6.422, 0.974, 22.025], [2.647, 6.633, 19.216], [7.888, 4.473, 23.417], [8.156, 7.778, 19.859], [1.492, 9.72, 23.848], [0.055, 2.723, 22.32], [9.144, 0.98, 21.832], [1.071, 2.652, 17.965], [9.129, 0.928, 19.754], [0.039, 9.753, 20.198], [2.442, 2.716, 19.689], [9.95, 1.266, 17.981], [2.641, 7.97, 23.426], [4.236, 8.39, 17.435], [9.49, 4.657, 19.626], [5.303, 6.224, 22.315], [6.417, 4.474, 22.026], [7.888, 7.972, 23.418], [0.134, 4.461, 17.999], [5.033, 5.932, 14.076], [3.894, 0.974, 21.838], [0.192, 7.887, 15.064], [6.741, 6.224, 23.841], [3.934, 9.726, 23.795], [4.356, 7.922, 19.546], [3.893, 7.977, 21.838], [6.407, 10.277, 18.552], [7.891, 0.974, 23.415], [1.17, 0.972, 22.034], [0.057, 9.721, 22.319], [4.329, 4.123, 14.762], [6.304, 4.375, 19.465], [5.182, 4.234, 17.855], [5.304, 2.723, 22.316], [5.06, 9.863, 20.215], [5.222, 2.867, 20.238], [2.633, 3.835, 17.299], [1.168, 4.474, 22.038], [1.494, 6.221, 23.856], [3.937, 6.224, 23.792], [2.743, 9.322, 19.703], [6.742, 9.724, 23.843], [7.76, 5.837, 20.074], [7.379, 1.48, 18.942], [9.139, 4.479, 21.833], [3.89, 4.477, 21.836], [9.182, 6.223, 23.797], [1.996, 0.791, 18.171], [1.17, 7.968, 22.037], [1.032, 8.089, 19.433], [5.303, 9.724, 22.32], [2.87, 10.032, 16.895], [7.989, 3.954, 18.495], [6.419, 7.974, 22.026], [7.303, 10.082, 16.854], [0.676, 2.35, 15.835], [3.263, 4.615, 19.621], [8.214, 2.339, 16.74], [3.105, 1.435, 15.716], [1.2, 1.596, 10.936], [7.881, 2.975, 11.558], [1.492, 8.605, 17.504], [6.958, 9.693, 14.527], [6.07, 2.184, 15.691], [1.825, 1.573, 13.319], [9.591, 7.744, 18.526], [6.357, 8.067, 18.929], [6.11, 3.116, 13.882], [1.357, 6.195, 16.479], [9.691, 9.513, 16.965], [3.634, 10.231, 12.693]]}, "structure_after_r2SCAN": {"cell_angstrom": [10.5, 10.5, 29.0], "elements": "O O O O O Si Si O O O O O O O Si O O Si O O O Si Si Si Si O O Si O O O Si O Si O O O O O O O Si O O O Si O Si O O Si Si O O Si O Si O O Si Si O O O Si O Si O O Si O Si O O O O Hf Hf O Hf Hf O O O O O O O O Hf O O Hf Hf O Hf O Hf Hf O O O Hf O Hf Hf O Hf O Hf O O O O Hf O Hf Hf O Hf O Hf O Hf O O O O O O O O O O O O O O O Hf Hf Hf O O O O In Sr O Sr O O Sr O O O O In Sr Sr Sr", "tags": "00010000110000011110000101110100111110010010011010111110110100111001111021121221221111122221212221111121122211212212122211121112221211222121211211111111111111111", "positions_angstrom": [[8.595, 2.858, 5.144], [7.49, 2.323, 7.454], [4.572, 2.184, 7.738], [6.115, 7.818, 15.003], [8.938, 7.068, 8.395], [7.246, 3.088, 6.045], [4.482, 1.883, 6.149], [7.182, 4.684, 6.328], [7.021, 5.247, 13.586], [4.717, -0.008, 9.504], [0.291, 10.341, 7.808], [3.583, 8.041, 5.692], [9.866, 8.601, 6.102], [5.073, 6.066, 6.256], [10.054, 2.414, 5.746], [10.17, 4.63, 11.458], [2.035, 6.276, 11.727], [4.585, 1.658, 9.303], [3.371, 2.182, 10.161], [5.875, 2.416, 5.465], [7.478, 7.368, 6.294], [3.532, 6.531, 6.296], [8.811, 2.454, 8.376], [4.688, 8.305, 15.6], [6.568, 6.095, 6.831], [8.895, 3.751, 9.299], [2.342, 10.048, 10.464], [1.845, 1.802, 14.696], [2.935, 6.519, 7.817], [3.459, 5.234, 9.901], [10.207, 0.818, 5.408], [3.209, 9.513, 6.28], [4.61, 6.312, 12.111], [9.95, 8.781, 11.617], [9.47, 10.661, 14.445], [1.51, 10.621, 14.981], [9.144, 1.198, 9.315], [2.65, 5.409, 5.482], [6.499, 6.269, 8.452], [6.029, 2.236, 9.897], [4.184, 0.282, 5.904], [2.167, 3.931, 6.023], [0.926, 5.669, 9.449], [8.343, 9.506, 7.921], [10.048, 2.59, 7.356], [7.66, 6.807, 9.443], [5.942, 1.702, 12.562], [9.527, 10.202, 8.818], [7.913, 5.693, 10.598], [0.786, 3.398, 5.32], [3.513, 6.495, 10.966], [0.257, 9.737, 14.177], [9.971, 9.494, 10.167], [3.73, 7.911, 10.163], [0.611, 5.946, 11.024], [2.064, 4.099, 7.658], [3.43, 9.416, 9.494], [0.521, 9.571, 12.548], [1.741, 9.798, 5.684], [8.691, 4.295, 10.8], [8.673, 8.107, 7.126], [3.147, 9.31, 7.882], [10.206, 7.228, 11.319], [5.827, 9.2, 12.327], [7.093, 9.216, 11.392], [3.262, 2.797, 5.619], [2.335, 5.307, 8.728], [7.166, 8.179, 10.138], [7.428, 0.288, 10.98], [6.836, 1.775, 11.198], [8.462, 8.875, 12.272], [0.245, 10.005, 6.218], [4.258, 3.069, 23.497], [10.5, 3.14, 19.811], [5.377, 6.365, 19.863], [1.816, 3.068, 23.557], [3.751, 1.26, 19.449], [2.966, 4.817, 23.132], [9.466, 8.317, 21.543], [4.61, 3.209, 16.346], [0.377, 6.567, 22.033], [9.506, 10.072, 23.493], [0.489, 6.589, 19.989], [8.258, 10.16, 19.589], [4.853, 1.251, 17.714], [4.222, 9.728, 14.954], [3.753, 7.05, 15.171], [9.506, 3.072, 23.495], [7.064, 3.069, 23.55], [2.964, 1.317, 23.13], [6.745, 1.32, 21.732], [2.972, 7.003, 18.934], [8.212, 4.819, 23.124], [8.364, 8.134, 19.627], [1.816, 10.066, 23.556], [0.379, 3.069, 22.027], [9.468, 1.326, 21.539], [1.35, 3.014, 17.747], [9.485, 1.273, 19.458], [0.371, 10.089, 19.912], [2.757, 3.105, 19.453], [10.288, 1.534, 17.678], [2.965, 8.316, 23.133], [4.477, 8.755, 17.179], [9.786, 5.05, 19.311], [5.627, 6.57, 22.023], [6.741, 4.82, 21.733], [8.212, 8.318, 23.125], [0.403, 4.828, 17.674], [5.329, 6.191, 13.937], [4.218, 1.32, 21.545], [0.237, 8.309, 14.878], [7.065, 6.57, 23.548], [4.258, 10.072, 23.502], [4.658, 8.287, 19.256], [4.216, 8.323, 21.546], [6.702, 10.741, 18.323], [8.215, 1.32, 23.122], [1.494, 1.318, 21.741], [0.38, 10.067, 22.026], [4.648, 4.404, 14.67], [6.62, 4.7, 19.223], [5.358, 4.58, 17.708], [5.628, 3.069, 22.024], [5.357, 10.253, 19.916], [5.566, 3.136, 19.963], [2.913, 4.103, 17.015], [1.492, 4.82, 21.746], [1.818, 6.567, 23.563], [4.261, 6.57, 23.499], [3.058, 9.693, 19.301], [7.066, 10.07, 23.551], [8.066, 6.181, 19.842], [7.766, 1.894, 18.64], [9.463, 4.825, 21.54], [4.214, 4.823, 21.543], [9.506, 6.568, 23.504], [2.317, 1.18, 17.924], [1.493, 8.314, 21.744], [1.323, 8.403, 19.163], [5.627, 10.07, 22.027], [3.041, 10.312, 16.692], [8.26, 4.374, 18.164], [6.743, 8.32, 21.734], [7.502, 10.382, 16.628], [0.9, 2.744, 15.596], [3.61, 4.993, 19.282], [8.653, 2.727, 16.399], [3.333, 1.746, 15.441], [1.24, 1.623, 10.826], [7.928, 3.031, 11.564], [1.675, 8.897, 17.216], [7.059, 10.186, 14.359], [6.416, 2.471, 15.495], [1.95, 1.87, 13.108], [9.831, 8.01, 18.342], [6.626, 8.447, 18.656], [6.302, 3.382, 13.678], [1.542, 6.515, 16.109], [9.8, 9.74, 16.763], [3.808, 10.613, 12.535]]}, "run_times": ["melt and quench of 2 cells with the learned potential PET-MAD, 64 runs (161 atoms): 3,834 to 8,552 s each on 4 vCPUs (AMD EPYC).", "r²SCAN relaxation, 128 runs (161 atoms): 103 to 1,333 s each on 16 vCPUs (AMD EPYC, Intel Xeon).", "HSE06 single point, 4 runs (161 atoms): 414 to 574 s each on 16 vCPUs (AMD EPYC)."]}